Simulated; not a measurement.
{"reaction": "Zr(iBu)(OMe)3 → Zr(OMe)3 + iBu", "what": "Loss of iBu from isobutyltrimethoxozirconium as a radical, in the gas", "ligands": {"iBu": "isobutyl", "OMe": "methoxo"}, "about": "Each species is calculated as one uncharged molecule in vacuum, in its lowest form found, whatever its form in a real solid, liquid or vapour. Molecules are chosen to fill series, and some have never been made.", "series": ["Loss of iBu from M(iBu)(OMe)3 as a radical, in the gas", "Loss of X from Zr(OMe)3X as a radical, in the gas", "Loss of iBu from Zr(iBu)Z3 as a radical, in the gas"], "method": {"program": "The DFT code, in Gaussian basis sets, with all electrons and scalar relativity (X2C).", "structures": "Shapes, conformers and spins were searched with the learned potential OrbMol-v2. The lowest few of each spin were then relaxed in PBE0-D3(BJ), which also gave the harmonic vibrations. That used x2c-TZVPPall on C and H, and the energies' basis on other atoms.", "energies": "Single points on those structures, each with a search for lower electronic states, in x2c-TZVPPall (quadruple zeta from K on) with added diffuse functions, and with no counterpoise correction. Open shells are unrestricted, and so is a singlet where that lowers it. Each species has the spin that is lowest in ωB97M-V, which is the main method. ωB97M(2) is a double hybrid. Its second-order term can fail badly for a partly filled d shell, above all in the first row.", "CCSD(T)": "On restricted Hartree–Fock orbitals, in x2c-TZVPPall, plus MP2's change on going to x2c-QZVPPall with added diffuse functions. Hf to Hg instead have cc-pwCVTZ-PP and cc-pwCVQZ-PP, with core potentials. The valence is correlated, with any shells just under it, and the rest is frozen. It isn't extrapolated to a complete basis.", "thermal_terms": "An ideal gas at 1 bar, of rigid rotors with PBE0-D3(BJ)'s unscaled harmonic vibrations. The entropy of modes under about 100 cm⁻¹ is damped by Grimme's formula. Only one conformer counts, so entropies and free energies of floppy molecules are rough. All the methods share these terms, and the spin–orbit shift.", "charges_and_bond_orders": "Intrinsic charges and spin populations come from the DFT code's own form of intrinsic atomic orbitals, and bond orders are Wiberg–Mayer indices in similar orbitals.", "spin_orbit_coupling": "Its shift is that of self-consistent two-component PBE0, in a triple-zeta basis with spin–orbit core potentials on heavy atoms. A light degenerate radical has its first-order lowering instead, and a free F, Cl or Br atom has its hydride's shift plus that lowering (an atom's from the DFT code's built-in PBE atom)."}, "check_against_measurements": "This reaction counts as unchecked, as the check had too few cases like it. On 30 measured transition metals' bond enthalpies (nearly all to F, Cl or methyl, and none of them to Zr or Hf), ωB97M-V is off by a mean of 18 kJ/mol (4.8%), and passes the marks that were set beforehand.", "check_of_the_search": "Of 139 random reactions that were searched again, with 2.5 times the effort and other random starts, 0 of 263 species and 2 of 32 saddles came out over 4 kJ/mol lower. The largest fall in a barrier was 41 kJ/mol (13%). The reaction enthalpies moved by a mean of 0.1 kJ/mol (0.04%). That leaves out 1 whose repeat hadn't ended.", "products_less_reactants": {"enthalpy_at_298_K_kJ_per_mol": {"ωB97M-V": 284.5, "PBE0-D3(BJ)": 271.1, "r²SCAN-D4": 257.6, "ωB97M(2)": 282.5, "CCSD(T)": 283.9}, "agreement": "The 5 values agree on its sign. They span 27 kJ/mol, or 9% of ωB97M-V's.", "its_parts_kJ_per_mol": {"ωB97M-V electronic energy": 293.1, "spin–orbit shift": 0.0, "PBE0-D3(BJ) zero-point energy": -9.9, "heating to 298 K": 1.4}, "PBE0-D3(BJ)_entropy_at_298_K_J_per_mol_K": 188, "ωB97M-V_Gibbs_energy_at_1_bar_kJ_per_mol": {"298 K": 228, "500 K": 187, "700 K": 146}, "D3(BJ)_dispersion's_part_of_PBE0's_value_kJ_per_mol": 19.2}, "the_broken_bond_in_PBE0-D3(BJ)": {"ligand": "iBu", "distances_Å": {"Zr–C": 2.254}, "bond_order": 0.81, "relaxed_force_constant_N_per_m": 164, "ligand's_intrinsic_charge_e": -0.4, "ligand's_Bader_charge_e": -0.55, "electronic_energy_to_part_the_unrelaxed_fragments_kJ_per_mol": 332, "their_relaxation_afterwards_kJ_per_mol": {"the rest": -14, "the ligand": -38}}, "ceilings_on_the_rate": {"method": "A rough ceiling, as no path was searched: the equilibrium constant, times the rate at which the two products would rejoin if every collision of hard spheres 5 Å across did so, and at most kT/h. A barrier to rejoining, a change of spin or the need to line up makes the real rate lower, perhaps by powers of ten. It's the forward rate alone, in the high-pressure limit, so a small molecule at a reactor's pressure can be far slower, and a surface far faster. The rates aren't checked against measurements, and an error of 10 kJ/mol changes one 8-fold at 300 °C. The methods share their entropies, whose error can be tenfold too, and isn't in the spread.", "200 °C": {"log10_of_the_rate_per_s": {"ωB97M-V": -11.5, "PBE0-D3(BJ)": -10.0, "r²SCAN-D4": -8.5, "ωB97M(2)": -11.3, "CCSD(T)": -11.4}, "spread_across_methods_in_powers_of_ten": 3.0, "in_ωB97M-V": {"set_by": "the products' parting", "ΔH_kJ_per_mol": 283, "log10_of_the_prefactor_of_exp(−ΔH/RT)_per_s": 19.8}}, "300 °C": {"log10_of_the_rate_per_s": {"ωB97M-V": -6.0, "PBE0-D3(BJ)": -4.7, "r²SCAN-D4": -3.5, "ωB97M(2)": -5.8, "CCSD(T)": -5.9}, "spread_across_methods_in_powers_of_ten": 2.4, "in_ωB97M-V": {"set_by": "the products' parting", "ΔH_kJ_per_mol": 282, "log10_of_the_prefactor_of_exp(−ΔH/RT)_per_s": 19.8}}, "400 °C": {"log10_of_the_rate_per_s": {"ωB97M-V": -2.1, "PBE0-D3(BJ)": -1.0, "r²SCAN-D4": 0.0, "ωB97M(2)": -1.9, "CCSD(T)": -2.0}, "spread_across_methods_in_powers_of_ten": 2.1, "in_ωB97M-V": {"set_by": "the products' parting", "ΔH_kJ_per_mol": 281, "log10_of_the_prefactor_of_exp(−ΔH/RT)_per_s": 19.7}}}, "species": [{"species": "Zr(iBu)(OMe)3", "name": "isobutyltrimethoxozirconium", "formula": "C7H18O3Zr", "spin": "singlet", "starts_relaxed": {"by the learned potential": 40, "by DFT, until clearly higher": 2}, "in_PBE0-D3(BJ)": {"bonds_to_the_centre": [{"ligand": "iBu", "count": 1, "distances_Å": {"Zr–C": 2.254}, "bond_order": 0.81, "relaxed_force_constant_N_per_m": 164, "ligand's_intrinsic_charge_e": -0.4}, {"ligand": "OMe", "count": 3, "distances_Å": {"Zr–O": 1.921}, "bond_order": 0.98, "relaxed_force_constant_N_per_m": 378, "ligand's_intrinsic_charge_e": -0.38}], "angles_degrees": {"C–Zr–O": [104, 105, 107], "O–Zr–O": [113, 114]}, "centre's_charge_e": {"intrinsic": 1.54, "Bader": 2.51}, "dipole_moment_D": 1.73, "highest_filled_level_eV": -6.43, "orbital_gap_eV": 6.11, "zero_point_energy_kJ_per_mol": 640.8, "entropy_at_298_K_J_per_mol_K": 595, "strongest_harmonic_infrared_bands_[cm⁻¹,km/mol]": [[1208, 632], [1209, 634], [1251, 185], [3006, 358], [3073, 213]], "atoms_Å": "Zr 0.000 0.000 0.000; C 2.839 1.051 -2.317; C 3.061 0.853 -0.824; C 2.790 2.147 -0.068; C 2.216 -0.302 -0.286; H 1.793 1.297 -2.520; H 3.460 1.861 -2.708; H 3.080 0.143 -2.874; H 4.125 0.614 -0.684; H 2.914 2.013 1.009; H 3.460 2.947 -0.391; H 1.765 2.495 -0.242; H 2.364 -1.199 -0.902; H 2.561 -0.576 0.723; C -1.231 1.669 -2.572; O -0.648 0.954 -1.537; H -0.470 1.985 -3.294; H -1.733 2.566 -2.194; H -1.969 1.059 -3.101; C -1.366 -2.991 0.292; O -0.697 -1.784 0.148; H -0.697 -3.827 0.067; H -2.222 -3.048 -0.389; H -1.734 -3.115 1.316; C -0.310 1.807 2.748; O -0.148 1.010 1.625; H 0.272 2.730 2.652; H 0.027 1.282 3.648; H -1.362 2.079 2.885"}}, {"species": "Zr(OMe)3", "name": "trimethoxozirconium", "formula": "C3H9O3Zr", "spin": "doublet", "⟨S²⟩_in_ωB97M-V": 0.751, "starts_relaxed": {"by the learned potential": 32, "by DFT, until clearly higher": 1}, "in_PBE0-D3(BJ)": {"bonds_to_the_centre": [{"ligand": "OMe", "count": 3, "distances_Å": {"Zr–O": 1.922}, "bond_order": 0.99, "relaxed_force_constant_N_per_m": 376, "ligand's_intrinsic_charge_e": -0.39}], "angles_degrees": {"O–Zr–O": [120]}, "centre's_charge_e": {"intrinsic": 1.18, "Bader": 2.04}, "centre's_intrinsic_spin_population": 1.05, "dipole_moment_D": 0.02, "highest_filled_level_eV": -4.37, "orbital_gap_eV": 3.2, "zero_point_energy_kJ_per_mol": 324.6, "entropy_at_298_K_J_per_mol_K": 470, "strongest_harmonic_infrared_bands_[cm⁻¹,km/mol]": [[526, 232], [1181, 38], [1207, 1422], [3007, 354], [3076, 207]], "atoms_Å": "Zr 0.000 0.000 0.000; C -3.122 -0.926 0.592; O -1.811 -0.550 0.332; H -3.511 -0.404 1.472; H -3.182 -2.003 0.779; H -3.768 -0.691 -0.260; C 1.461 -0.836 -2.849; O 0.862 -0.477 -1.650; H 1.580 0.039 -3.496; H 0.855 -1.576 -3.383; H 2.452 -1.267 -2.674; C 1.647 1.797 2.238; O 0.945 1.039 1.312; H 1.871 1.204 3.130; H 1.061 2.669 2.547; H 2.593 2.152 1.817"}}, {"species": "iBu", "name": "isobutyl radical", "formula": "C4H9", "smiles": "[CH2]C(C)C", "spin": "doublet", "⟨S²⟩_in_ωB97M-V": 0.753}], "run_times": ["search over shapes, conformers and spins, with the learned potential OrbMol-v2, 3 runs (13 to 29 atoms): 25 to 273 s each on 4 vCPUs (AMD EPYC).", "PBE0-D3(BJ) relaxations and vibrations, in the DFT code (29 atoms): 393 s on 16 vCPUs (AMD EPYC).", "single points in four functionals, with PBE0's charges and bond orders, in the DFT code (29 atoms): 170 s on 16 vCPUs (AMD EPYC).", "PBE0-D3(BJ) relaxations and vibrations, in the DFT code (16 atoms): 295 s on 8 vCPUs (AMD EPYC).", "single points in four functionals, with PBE0's charges and bond orders, in the DFT code (16 atoms): 196 s on 8 vCPUs (AMD EPYC).", "PBE0-D3(BJ) relaxations and vibrations, in the DFT code (13 atoms): 43 s on 4 vCPUs (AMD EPYC).", "single points in four functionals, with PBE0's charges and bond orders, in the DFT code (13 atoms): 35 s on 4 vCPUs (AMD EPYC).", "PBE0 single points without and with spin–orbit coupling, in the DFT code (29 atoms): 36 s on 8 vCPUs (AMD EPYC).", "CCSD(T) in a triple-zeta basis, and MP2 in a quadruple-zeta one, in the DFT code (29 atoms): 52 s on one H200.", "PBE0 single points without and with spin–orbit coupling, in the DFT code, 2 runs (13 to 16 atoms): 27 to 193 s each on 4 vCPUs (AMD EPYC).", "CCSD(T) in a triple-zeta basis, and MP2 in a quadruple-zeta one, in the DFT code, in which at least one calculation stopped for want of memory (16 atoms): 143 s on 16 vCPUs (AMD EPYC).", "CCSD(T) in a triple-zeta basis, and MP2 in a quadruple-zeta one, in the DFT code (16 atoms): 980 s on 32 vCPUs (AMD EPYC).", "CCSD(T) in a triple-zeta basis, and MP2 in a quadruple-zeta one, in the DFT code (13 atoms): 80 s on 8 vCPUs (AMD EPYC).", "PBE0-D3(BJ) single points of the two unrelaxed fragments, in the DFT code (16 atoms): 18 s on 8 vCPUs (Intel Xeon)."]}